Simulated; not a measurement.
{"formula": "Zn2GaO2N", "space_group": "Cmc2_1", "property": "spontaneous polarisation and its reversal", "method": {"name": "r²SCAN, by the Berry phase along a path from a relaxed non-polar structure, at 0 K", "program": "The DFT code, with our own scripts for that structure, the path, the branch and the barrier", "known_error": "In our tests on 22 ferroelectric phases, the polarisation at 0 K was typically 28% from the one measured at finite temperature and usually too high, by half or more in all five with barriers under 5 meV per atom. At worst it was 6.6 times the measured one in SrBi₂Ta₂O₉ and 3.5 times in Sn₂P₂S₆, or 1.9 and 2.3 times other published values, which we took up only after seeing those misses. No measurement tests the barrier or the field."}, "notes": ["The polarisation is the change from the reference, a non-polar structure halfway to the reversed crystal, on the one branch that the Berry phase follows over 7 points of a path from there to the crystal, which are interpolated and not relaxed. It is the charge that this route carries, and one that moves other atoms, or turns whole molecules, can give another size or the opposite sign.", "The reference was relaxed with its symmetry held, and is given with its own axes, origin and order of sites.", "The shifts of the crystal's sites run from the reference to the crystal, and are measured from the mean of the O atoms.", "The reference is the top of the path. Another route could be easier.", "The ideal field comes from the path's steepest slope of the energy against the polarisation, with the whole crystal turning over at once. Real crystals switch at far lower fields, by moving the walls between domains, if they don't break down first.", "The remaining notes are on the crystal's structure and ground state.", "The gap of an oxide of Zn, Cd, In or tetravalent Sn in r²SCAN is often half the real one."], "structure": {"cell": {"a": 9.607, "b": 5.591, "c": 5.229}, "sites": [["Zn", "8b", 0.1614, 0.1707, 0], ["Ga", "4a", 0, 0.3443, 0.494], ["O", "8b", 0.1602, 0.1729, 0.6117], ["N", "4a", 0, 0.3433, 0.133]], "relaxed_in": "r²SCAN", "starting_structure": "a calculated one from the Alexandria database"}, "values": {"spontaneous_polarisation_μC_per_cm2": 102, "switching_barrier_upper_bound_meV_per_atom": 138, "polar_well_depth_upper_bound_meV_per_atom": 138, "ideal_switching_field_upper_bound_MV_per_cm": 34.6, "its_components_along_the_axes_μC_per_cm2": {"c": -102}, "quanta_between_branches_μC_per_cm2": {"c": 59.7}, "shifts_along_the_polarisation_Å": {"Zn": 0.58, "Ga": 0.62, "O": 0.0, "N": -0.11}, "reference_band_gap_eV": 1.2, "reference_energy_above_the_crystal_meV_per_atom": 138, "reference_structure": {"space_group": "Cmcm", "cell": {"a": 10.174, "b": 5.867, "c": 4.519}, "sites": [["Zn", "8g", 0.1641, 0.17, 0.25], ["Ga", "4c", 0, 0.6617, 0.25], ["O", "8g", 0.1622, 0.8291, 0.25], ["N", "4c", 0, 0.3393, 0.25]]}}, "ground_state": {"method": "r²SCAN", "program": "dft", "energy_above_hull_meV_per_atom": 18, "magnetic_order": "none"}, "notes_on_the_results": {"notes": ["The path has a gap at every point that was calculated."]}, "run_times": {"this_property": ["r²SCAN relaxation, 2 runs (12 atoms, 72 k-points): 7 s (2 steps) and 47 s (14 steps) on 4 vCPUs (AMD EPYC).", "r²SCAN single point (12 atoms, 300 k-points): 19 s on 4 vCPUs (Intel Xeon).", "r²SCAN single point with band energies, 2 runs (12 atoms, 72 k-points): 5 s (bands at 19 k-points) and 10 s (bands at 115 k-points) on 4 vCPUs (AMD EPYC).", "r²SCAN single point with Berry-phase polarisation, 7 runs (12 atoms, 288 k-points): 25 to 71 s each on 4 vCPUs, summing to 4.3 min.", "Together these used 23 vCPU-minutes."]}}